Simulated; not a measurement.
{"formula": "BiCuOS", "space_group": "P4/nmm", "property": "refractive index and optical absorption", "method": {"name": "r²SCAN by independent particles, moved to HSE06's gap, without excitons, local fields, phonons or spin–orbit coupling", "program": "dft", "known_error": "In our tests on 54 crystals with direct gaps over 1.2 eV, it missed the refractive index measured below the gap by 3% on average, while Abbe numbers were about a quarter too high, and absorption near the edge was often only half the measured."}, "notes": ["If p, d or f levels of Bi form a band edge, spin–orbit coupling mixes them, which can shrink the spread between polarisations.", "The onsets share the error of HSE06's gap. In our tests on 56 compounds of Tl, Pb or Bi, HSE06 without spin–orbit coupling missed the measured gap by 0.5 eV on average, and was usually too wide.", "The remaining notes are on the crystal's structure and ground state.", "The ground state's two gaps alone don't show whether spin–orbit coupling has inverted the bands.", "r²SCAN puts Cu's and Ag's filled d levels too high, so such a compound's gap is typically 0.6 to 1.1 eV too narrow, and can close.", "With spin–orbit coupling a gap in r²SCAN is usually too narrow, unless the bands are inverted, so it needn't be nearer the real one than the gap without."], "caution": "Some of these results are doubtful; see the notes after them.", "structure": {"origin_choice": 2, "cell": {"a": 3.858, "c": 8.624}, "sites": [["Bi", "2c", 0.25, 0.25, 0.3525], ["Cu", "2a", 0.75, 0.25, 0], ["O", "2b", 0.75, 0.25, 0.5], ["S", "2c", 0.25, 0.25, 0.8353]], "relaxed_in": "r²SCAN", "starting_structure": "a calculated one, made by putting other elements into a structure from the Materials Project or the Crystallography Open Database and relaxing it with the learned potential PET-OMat"}, "values": {"refractive_index_at_long_wavelengths": 3.08, "electronic_permittivity": 9.47, "refractive_index_at_589_nm": 3.51, "refractive_index_at_589_nm_by_polarisation": {"across c": 3.5, "along c": 3.54}, "birefringence_at_long_wavelengths": 0.14, "birefringence_at_589_nm": 0.038, "abbe_number": null, "onset_of_direct_absorption_at_1_per_μm_eV": 1.6, "onset_above_band_gap_eV": 0.17, "onset_of_direct_absorption_at_10_per_μm_eV": 2.53, "direct_absorption_at_589_nm_per_μm": 3.5, "efficiency_of_an_ideal_solar_cell_0.5_μm_thick_by_direct_absorption_percent": 26.0}, "ground_state": {"method": "r²SCAN", "program": "dft", "energy_above_hull_meV_per_atom": 0, "magnetic_order": "none"}, "notes_on_the_results": {"notes": ["Every transition is moved up by 0.70 eV, which makes the least direct gap 1.55 eV, as in HSE06. The band gap in HSE06 is 1.43 eV, and without phonons nothing is absorbed between the two.", "The transition across r²SCAN's least direct gap, at Z, is allowed: its Kane energy 2|p|²/m is 1.03 eV, as a mean over polarisations (1.5 across c and 0.00 along c). That is summed over the 2 transitions within about 0.03 eV of the lowest.", "Some polarisation reaches 1 per μm at 1.57 eV, and at 2.07 eV all of them do, a spread of 0.50 eV. By axis, it is first reached at 1.57 eV across c and 2.07 eV along c.", "Up to 9 eV, the mean ε₂, smoothed, has peaks of 9.3 at 2.9 eV, 9.9 at 4.5 eV, 11 at 6.1 eV and 12 at 6.8 eV.", "Light of 589 nm lies above the direct gap, so the index there is the real part of a complex one, which we haven't tested and which can change fast with the wavelength. The mean index rises by 0.5982 from 656 to 486 nm, for an Abbe number of 4.2, which doesn't count, since the crystal absorbs at or near those wavelengths.", "Sunlight (AM1.5G) offers 31.7 mA/cm² above the band gap of 1.43 eV, of which a film 500 nm thick on a mirror, with no reflection at its front, absorbs 25.0 by direct transitions. With only the radiative loss of a perfect absorber with that gap, a film's efficiency would be 26.0%.", "Spin–orbit coupling, which is left out, narrows the least direct gap by 0.48 eV, and may move the onsets by as much. The absorption at 589 nm could then be much stronger. A solar cell's efficiency could be far from this one."]}, "run_times": {"this_property": ["HSE06 single point with band energies (8 atoms, 128 k-points, bands at 3 k-points): 23 s on 16 vCPUs (AMD EPYC).", "r²SCAN single point with independent-particle optics, 2 runs (8 atoms, 256 k-points): 11 s (1 k-point for the optics, 12 empty bands) and 2.2 min (27 empty bands) on 4 vCPUs (AMD EPYC).", "Together these used 16 vCPU-minutes."]}}